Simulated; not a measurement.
{"formula": "UAm3O7", "space_group": "Cmcm", "property": "magnetic ordering temperature, exchange couplings and magnons", "method": {"name": "r²SCAN+U (U = 1 eV on uranium) fit to collinear orders' energies, with a classical Monte Carlo", "program": "The DFT code and UppASD 6.0.2", "known_error": "Our tests had too few crystals with such spins to give its error."}, "notes": ["Because of the f moments of Am and U, none of the figures below is given as a value.", "The couplings are from the energies of collinear orders, with the relaxed crystal held. 22 runs were made, in cells of up to 44 atoms. The k-meshes have 30 to 60 points.", "The Curie–Weiss temperature is much rougher than an ordering temperature, and can have the wrong sign where couplings compete.", "With a U the couplings and magnons may still be too strong. Classical spins order too low, which can hide that in the temperature.", "An element's sites are numbered as they come in the structure.", "The remaining notes are on the crystal's structure and ground state.", "Nearly all the compounds of Am from which the hull is built are copies of like elements' compounds, so a missing competing phase is likelier than usual.", "A partly filled 5f shell has several states in r²SCAN, and a calculation can end in one that is up to 0.1 eV per atom above the lowest, with another gap and another ranking of the magnetic orders. In our tests against measurement, r²SCAN bound trivalent americium too weakly, by about 0.8 eV for each Am atom, and tetravalent by 0.4. So it can make americium divalent where it really isn't.", "The ground state's moments on uranium and americium are the spins alone, without the orbital moments that spin–orbit coupling brings. The real moments on uranium and americium, and their order, may be quite different, or they may vanish.", "r²SCAN puts the filled 5f levels of americium too high and the empty ones too low, so the real gap may be much wider than r²SCAN's, as it was by 1.5 to 2 eV in our tests of three dioxides.", "r²SCAN+U can choose the wrong magnetic order, or give one to a crystal that really has none."], "caution": "The crystal's structure or ground state is in some doubt; see the notes after the results.", "structure": {"cell": {"a": 7.603, "b": 11.005, "c": 7.95}, "sites": [["U", "4a", 0, 0, 0], ["Am", "4b", 0, 0.5, 0], ["Am", "8g", 0.2358, 0.2371, 0.25], ["O", "4c", 0, 0.0858, 0.25], ["O", "4c", 0, 0.3642, 0.25], ["O", "4c", 0, 0.6295, 0.25], ["O", "16h", 0.2124, 0.1237, 0.5288]], "relaxed_in": "r²SCAN+U (U = 1 eV on uranium)", "starting_structure": "a guess, made by putting other elements into another crystal's structure, with its cell estimated from like compounds, by learned potentials and a fit to DFT's volumes"}, "values": {"curie_temperature_K": null}, "ground_state": {"method": "r²SCAN+U", "program": "dft", "energy_above_hull_meV_per_atom": 3, "magnetic_order": "ferromagnetic"}, "notes_on_the_results": {"notes": ["They are fitted to E = −Σ J e·e over pairs of unit vectors, so a positive J favours parallel spins. There are 16 couplings, out to 6.6 Å, which take in those of longer bonds. Of the couplings, 2 are too small to tell from none, and taken as none. The fit misses the energies by 0.04 meV per spin, where those energies span 14 meV per spin. The spins are U 1.0, Am1 6.0 and Am2 6.0 μB, by the orders' net moments. Spin–orbit coupling is left out, and the functional describes the f moments of Am and U badly, so what follows may be far from the truth.", "The chief couplings in meV, each with the first atom's number of such neighbours: Am2–Am2 +6.56 (1 at 3.59 Å), −2.42 (2 at 3.99 Å), +0.71 (1 at 4.02 Å), +0.25 (4 at 5.51 Å), +0.09 (2 at 6.56 Å); U–Am2 +1.90 (4 at 3.74 Å), +1.63 (4 at 4.04 Å); U–Am1 +1.31 (2 at 3.80 Å), +0.07 (6 at 5.50 Å); Am1–Am2 +0.87 (4 at 3.85 Å), +2.48 (4 at 3.94 Å); U–U +0.28 (2 at 3.97 Å); Am1–Am1 +0.54 (2 at 3.97 Å).", "All of one atom's couplings add up to: U +17.7, Am1 +17.5, Am2 +17.3 meV.", "In the model this order is stable against every small turn, so no spiral, canting or other order lies lower.", "In a classical Monte Carlo (UppASD) it orders at 46 K, against 68 K in mean field. The Curie–Weiss temperature is +52 K for these classical spins.", "Magnons, by UppASD's linear spin-wave theory without anisotropy: their band is 37 meV wide, and the stiffness D of ħω = Dq² is 14 meV Å², the geometric mean of three principal values that run from 7.2 to 22. That is an exchange stiffness A of 0.64 pJ/m.", "With the same couplings, quantum spins that all had one S would have mean-field and Curie–Weiss temperatures (S + 1)/S times as large as these classical ones. But the model's moments differ in size, and if the real spins do too, no such factor holds.", "The remaining notes are on the crystal's structure and ground state.", "One compound that might be among its lowest competing phases, U₉AmO₂₀ (structure by analogy, space group P-1, with 30 atoms in its primitive cell), went uncalculated, so the energy above the hull may be too low."]}, "run_times": {"this_property": ["r²SCAN+U single point, 22 runs (spin-polarised): from 24 s (22 atoms, 60 k-points) to 9.6 min (44 atoms, 36 k-points) on 16 vCPUs, summing to 58 min.", "UppASD, classical Heisenberg Monte Carlo temperature scan with the model's ground state and spin waves (8 spins and 72 couplings per cell, supercells of some thousands of spins): 22 s on 16 vCPUs (AMD EPYC).", "Together these used 16 vCPU-hours."]}}